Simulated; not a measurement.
{"property": "core-level binding energies and their shifts (XPS)", "surface": "Ge(100)-(2×1), with one Cl on each dimer atom", "species": "RuO4 (ruthenium tetroxide), after a reaction on the surface. 2 of its O are each bonded to 1 Ge of the surface; 1 of its O is bonded to 2 Ge of the surface. It has gone into one of the slab's bonds. Within the slab 2 Ge–Ge bonds opened.", "structure_from": "r²SCAN+rVV10 in our DFT code relaxed it, after a search with a learned potential. That search was for the whole adsorbate and met this product on the way, so other products may lie lower, and the barrier to it wasn't calculated. In that functional it lies at -1.96 eV from the clean slab and the free adsorbate.", "series": ["Core levels of the products of the adsorption of compounds of Ru on Ge(100)-(2×1), with one Cl on each dimer atom, changing the ligands", "Core levels of the products of the adsorption of RuO4 on the Cl-ended (100) faces of Si and Ge, changing the share of Ge", "Core levels of the products of the adsorption of RuO4 on Ge(100), changing how the surface is ended"], "slab": "The slab was cut from the bulk crystal, with 7 atomic layers and an H-capped back. The lowest 2 layers and their H are held. Here its cell has 56 Ge, 16 H, 8 Cl, Ru and 4 O in all, on 1.28 nm², which makes 0.78 of the added species per nm².", "definition": "A binding energy is the energy that takes one electron out of that atom's core shell, with the other electrons relaxed and the nuclei held, as in the main line of an X-ray photoelectron spectrum (XPS). It counts from the clean face's vacuum level, with the substrate's own lines held where they are on the clean face, as spectra are aligned in practice. A measured spectrum counts from the sample's Fermi level, and so lies several eV lower, so it's the distances between the lines here, the substrate's included, that compare with one. A shift is this line less the other, so that a positive one is a higher binding energy. Its initial-state part is the change in the depth of the shell's Kohn–Sham level without a hole, and its final-state part is the rest, which is negative where the hole is better screened. Satellites, multiplets and vibrations are left out.", "method": "Plane-wave PAW DFT in VASP 6.6.1, in r²SCAN, HSE06 and PBEsol, all on that one structure, with a cutoff of 450 eV, real-space projectors, Gaussian smearing of 0.05 eV, a shifted 2×2 mesh, and the Coulomb kernel cut off across the vacuum. The PAW files are Ge_d, H, Cl_GW, Ru and O. Each energy is the difference of two self-consistent total energies, with and without the hole (ΔSCF). The hole is spherical and has no spin, and the rest of the core is frozen. The runs have no spin. The electron leaves the slab. Our own classical correction turns the thin slab, with a hole in every cell, into a thick solid with one hole. It treats the hole as a charge in a layered dielectric (after Komsa and Pasquarello, Phys. Rev. Lett. 110, 095505, 2013), whose permittivity is the slab's own answer to a field in r²SCAN. With a hole the bands' fillings are held, with few or no empty bands, so VASP's warnings of too few bands and of their order are expected. The energy is minimised until a step gains under 3 meV, or for at most 16 steps (twice, if those still gain over 30), in PBEsol from the ground state's orbitals, and then in each other functional from the last one's. That aims at the state which grows out of the ground state, though where the hole pulls an empty level down, electrons can drift into it. Ge's 3d shell is in the valence, so a hole in its 3p shell stands in for one in 3d. HSE06 took one point of that mesh, plus r²SCAN's change from there to the whole mesh. Charges are Bader's, from critic2, and count the hole's own. They're only a rough guide to a shift, since a hole makes its atom's basin swell, and the border between two atoms of one element moves easily. So a species' gain of Bader electrons overstates what the hole draws from the slab, most of all where its atom is bonded to the surface. A bond here is a distance within about 0.4 Å of the sum of two covalent radii.", "scale": "The calculation gives only differences, so each functional is made to match one measured line of each element, which no shift depends on: Ru 3d5/2 at 280 eV from the Fermi level in ruthenium (as given by the X-Ray Data Booklet), with HSE06 made to match r²SCAN on RuCp2 gas instead; O 1s at 539.9 eV in H2O gas (as given by Ozaki et al., 2016); Ge 3d5/2 at 36.85 eV in GeH4 gas (our estimate from the unresolved doublet's 36.9 eV in Perry and Jolly, 1973, on a later calibration). ", "known_errors": "Our lab check was on bare and ended faces of Si, Ge, diamond and SiC, small organic molecules on Si and Ge, and bare III–V faces. r²SCAN missed 31 measured shifts between two lines of one element in one sample by 0.12 eV on average, or 25% of their mean size (HSE06 by 0.12 eV and PBEsol by 0.14 eV), and by 0.6 at most, and had the right sign in 24 of the 25 of 0.2 eV or more. It missed 6 distances between lines of unlike elements by 0.17 eV on average, or 0.06% (HSE06 by 0.16 eV and PBEsol by 0.24 eV), and by 0.3 at most. In a change of those from one species or surface to another it missed by 0.23 eV, or 25% of the changes' mean size. That met our own marks. It had no case like this one, with such a species on this sort of substrate, so these values' errors may be larger. A transition metal's own line in a compound is less sure: r²SCAN missed 6 measured shifts of Ti, Cr, Fe and Co between gases by 0.45 eV on average, or 18% (HSE06 by 0.30 eV). The scale of Ru is set in a metallic crystal, and carries over to other materials less well. On such scales r²SCAN's binding energies of gases were off from measurements by -0.1 to +0.1 eV for Sn, -1.2 to -0.3 eV for Ti, -1.1 to -0.3 eV for Cr, +0.3 to +0.4 eV for Fe and +0.2 to +0.9 eV for Co (at most 0.3%), and no other element was tested. A distance between such a line and another element's has that error too, and shifts between like compounds should be surer. On the molecules by which we chose the PAW files, r²SCAN's shifts differed on average from those of all-electron PySCF, whose whole core relaxes, by 0.34 eV for Ru (5%; 3 molecules; 0.07 eV in the final-state part alone), 0.03 eV for O (2%; 8 molecules; 0.05 eV in the final-state part alone) and 0.04 eV for Ge (1%; 5 molecules; 0.10 eV in the final-state part alone). In tests on a few insulators and semiconductors, a line moved by 0.03 eV on average and 0.16 at most with the holes twice as far apart, at the same coverage (21 holes, in PBEsol); by 0.03 eV on average and 0.10 at most with a thicker slab (9 holes, in PBEsol); by 0.01 eV on average and 0.08 at most with a finer k-mesh (15 holes, in PBEsol); by 0.03 eV on average and 0.13 at most with a cutoff of 600 eV and exact projectors (9 holes, in r²SCAN). No shift of a surface species from a free molecule was checked against measurements, and such a one also has the error of the face's vacuum level. The lines are for this coverage, and include the field of the species in the other cells. In three PBEsol tests outside metals, a quarter of the coverage moved a line by 0.14 to 0.37 eV, or 14 to 27% of the species' change to the vacuum level. A line also depends on its structure: bonds 0.02 Å shorter moved one molecule's Hf 4f by 0.22 eV.", "substrate": {"about": "Its own lines are of a hole on one atom near the clean slab's middle, which is only 6 Å under its outermost atoms, moved by their initial-state shifts to the mean of that element's atoms there.", "binding_energy_eV": {"Ge 3d5/2": {"r²SCAN": 35.24, "HSE06": 35.37, "PBEsol": 35.2}}, "standard_deviation_of_those_atoms'_levels_in_r²SCAN_eV": {"Ge": 0.1}, "electronic_permittivity_in_the_slab's_middle_in_r²SCAN": 14.0, "change_of_the_vacuum_level_from_the_clean_face's_in_r²SCAN_eV": 0.08}, "lines": [{"line": "Ru 3d5/2", "atom": "Ru1", "which_is": "Ru in O4Ru, bonded to 4 O", "atoms_like_it_with_itself": 1, "bond_lengths_ang": {"O": [1.63, 1.9, 1.99, 2.1]}, "height_over_the_clean_face's_outermost_heavy_atom_ang": -0.7, "doubt": "Its energy was slow to settle, probably as electrons drifted into a level that the hole pulls down. So every functional's value may include some or all of that transfer, and a measured line may be split, or lie higher. ", "binding_energy_eV": {"r²SCAN": 288.34, "HSE06": 288.76, "PBEsol": 287.84}, "shifts": [{"from": "free RuO4's Ru bonded to 4 O", "eV": {"r²SCAN": -7.31, "HSE06": -7.45, "PBEsol": -7.01}, "initial-state_part_in_r²SCAN_eV": -4.19, "final-state_part_in_r²SCAN_eV": -3.12}], "in_r²SCAN": {"bader_charge_without_and_with_the_hole_e": [1.5, 1.19], "species'_gain_of_bader_electrons_with_the_hole": 0.78, "correction_for_the_hole's_images_already_included_eV": 2.34}}, {"line": "O 1s", "atom": "O2", "which_is": "O in O4Ru, bonded to Ru, and to Ge of the surface", "atoms_like_it_with_itself": 2, "bond_lengths_ang": {"Ru": [1.9], "surface Ge": [1.81]}, "height_over_the_clean_face's_outermost_heavy_atom_ang": -0.8, "doubt": "Its energy was slow to settle, probably as electrons drifted into a level that the hole pulls down. So every functional's value may include some or all of that transfer, and a measured line may be split, or lie higher. ", "binding_energy_eV": {"r²SCAN": 536.01, "HSE06": 535.95, "PBEsol": 536.12}, "shifts": [{"from": "free RuO4's O bonded to Ru", "eV": {"r²SCAN": -3.31, "HSE06": -3.43, "PBEsol": -3.3}, "initial-state_part_in_r²SCAN_eV": -1.02, "final-state_part_in_r²SCAN_eV": -2.29}], "in_r²SCAN": {"bader_charge_without_and_with_the_hole_e": [-1.01, -0.69], "species'_gain_of_bader_electrons_with_the_hole": 0.53, "range_of_the_like_atoms'_initial-state_shifts_from_this_one_eV": [0.0, 0.16], "correction_for_the_hole's_images_already_included_eV": 2.44}}, {"line": "O 1s", "atom": "O3", "which_is": "O in O4Ru, bonded to Ru, and to 2 Ge of the surface", "atoms_like_it_with_itself": 1, "bond_lengths_ang": {"Ru": [2.1], "surface Ge": [1.84, 1.86]}, "height_over_the_clean_face's_outermost_heavy_atom_ang": -2.0, "binding_energy_eV": {"r²SCAN": 537.06, "HSE06": 537.06, "PBEsol": 537.1}, "shifts": [{"from": "free RuO4's O bonded to Ru", "eV": {"r²SCAN": -2.26, "HSE06": -2.33, "PBEsol": -2.31}, "initial-state_part_in_r²SCAN_eV": -0.17, "final-state_part_in_r²SCAN_eV": -2.09}], "in_r²SCAN": {"bader_charge_without_and_with_the_hole_e": [-1.18, -0.77], "species'_gain_of_bader_electrons_with_the_hole": 0.55, "correction_for_the_hole's_images_already_included_eV": 2.35}}, {"line": "O 1s", "atom": "O4", "which_is": "O in O4Ru, bonded to Ru", "atoms_like_it_with_itself": 1, "bond_lengths_ang": {"Ru": [1.63]}, "height_over_the_clean_face's_outermost_heavy_atom_ang": 0.7, "doubt": "Its energy was slow to settle, probably as electrons drifted into a level that the hole pulls down. So every functional's value may include some or all of that transfer, and a measured line may be split, or lie higher. ", "binding_energy_eV": {"r²SCAN": 536.52, "HSE06": 536.51, "PBEsol": 536.62}, "shifts": [{"from": "free RuO4's O bonded to Ru", "eV": {"r²SCAN": -2.8, "HSE06": -2.87, "PBEsol": -2.79}, "initial-state_part_in_r²SCAN_eV": -0.03, "final-state_part_in_r²SCAN_eV": -2.77}], "in_r²SCAN": {"bader_charge_without_and_with_the_hole_e": [-0.56, -0.41], "species'_gain_of_bader_electrons_with_the_hole": 0.63, "correction_for_the_hole's_images_already_included_eV": 2.42}}, {"line": "Ge 3d5/2", "atom": "Ge5", "which_is": "surface Ge bonded to 2 Ge, and to 2 O of the species", "atoms_like_it_with_itself": 1, "bond_lengths_ang": {"Ge": [2.38, 2.5], "species O": [1.81, 1.86]}, "height_over_the_clean_face's_outermost_heavy_atom_ang": -3.6, "binding_energy_eV": {"r²SCAN": 36.25, "HSE06": 36.4, "PBEsol": 36.12}, "shifts": [{"from": "the substrate's own line", "eV": {"r²SCAN": 1.01, "HSE06": 1.04, "PBEsol": 0.92}, "initial-state_part_in_r²SCAN_eV": 0.62, "final-state_part_in_r²SCAN_eV": 0.39}], "in_r²SCAN": {"bader_charge_without_and_with_the_hole_e": [1.04, 0.97], "correction_for_the_hole's_images_already_included_eV": 2.31}}, {"line": "Ge 3d5/2", "atom": "Ge6", "which_is": "surface Ge bonded to Cl and 2 Ge, and to O of the species", "atoms_like_it_with_itself": 1, "bond_lengths_ang": {"Cl": [2.15], "Ge": [2.45, 2.71], "species O": [1.81]}, "height_over_the_clean_face's_outermost_heavy_atom_ang": -1.0, "binding_energy_eV": {"r²SCAN": 35.8, "HSE06": 35.98, "PBEsol": 35.71}, "shifts": [{"from": "the substrate's own line", "eV": {"r²SCAN": 0.56, "HSE06": 0.61, "PBEsol": 0.5}, "initial-state_part_in_r²SCAN_eV": 0.22, "final-state_part_in_r²SCAN_eV": 0.34}], "in_r²SCAN": {"bader_charge_without_and_with_the_hole_e": [1.06, 0.97], "correction_for_the_hole's_images_already_included_eV": 2.42}}, {"line": "Ge 3d5/2", "atom": "Ge7", "which_is": "surface Ge bonded to Cl and 2 Ge, and to O of the species", "atoms_like_it_with_itself": 1, "bond_lengths_ang": {"Cl": [2.14], "Ge": [2.46, 2.52], "species O": [1.84]}, "height_over_the_clean_face's_outermost_heavy_atom_ang": -1.7, "binding_energy_eV": {"r²SCAN": 36.38, "HSE06": 36.55, "PBEsol": 36.24}, "shifts": [{"from": "the substrate's own line", "eV": {"r²SCAN": 1.14, "HSE06": 1.19, "PBEsol": 1.04}, "initial-state_part_in_r²SCAN_eV": 0.75, "final-state_part_in_r²SCAN_eV": 0.39}], "in_r²SCAN": {"bader_charge_without_and_with_the_hole_e": [1.04, 0.93], "correction_for_the_hole's_images_already_included_eV": 2.36}}], "agreement_of_the_functionals": {"shifts_whose_sign_they_agree_on": 7, "shifts_whose_sign_they_disagree_on": 0, "their_mean_span": "0.16 eV, or 6% of the shifts' mean size"}, "clean_face's_top_atoms'_binding_energies_in_r²SCAN_eV": ["Ge bonded to Cl and 3 Ge, 2.0 Å deep: 35.76", "Ge bonded to 4 Ge, 3.3 Å deep: 35.17"], "structure": {"about": "In Å, with z along the outward normal. The atoms with lines are numbered, and the rest of the species and the slab's nearest atoms follow.", "cell_ang": [[11.313, 0.0, 0.0], [0.0, 11.313, 0.0], [0.0, 0.0, 23.0]], "atoms": ["Ru1 0.00 0.00 0.00", "O2 1.31 -1.38 -0.11", "O3 -0.99 -1.25 -1.36", "O4 -0.48 0.64 1.42", "Ge5 -0.20 -0.52 -2.88", "Ge6 2.72 -0.26 -0.33", "Ge7 -1.12 -3.04 -1.01", "O 0.38 0.80 -1.78", "Cl -1.65 -2.94 1.06", "Cl 3.46 0.24 1.63", "Ge -1.74 0.72 -4.21", "Ge 4.14 -2.00 -1.30", "Ge -2.91 -3.78 -2.53", "Ge 2.66 1.65 -2.24", "Ge 1.31 -2.15 -4.02", "Ge 0.87 -4.58 -1.29", "Cl -1.42 3.36 0.54", "Ge 1.36 3.29 -3.78", "Ge 2.69 -3.53 -2.54"]}, "run_times": ["the ground state of a slab in VASP, in PBEsol and then r²SCAN, with its answer to a field (85 atoms): 852 s on 16 vCPUs (Intel Xeon).", "the ground state of a slab in VASP, in PBEsol and then r²SCAN and then HSE06 (85 atoms): 2,477 s on 16 vCPUs (Intel Xeon).", "a core hole of a slab in VASP, in PBEsol and then r²SCAN, 7 runs (85 atoms): 552 to 995 s each on 16 vCPUs (AMD EPYC, Intel Xeon).", "a core hole of a slab in VASP, in PBEsol and then r²SCAN and then HSE06, 7 runs (85 atoms): 2,217 to 2,628 s each on 16 vCPUs (AMD EPYC, Intel Xeon).", "a core hole of a slab in VASP, in r²SCAN (85 atoms): 1,253 s on 16 vCPUs (AMD EPYC).", "a core hole of a slab in VASP, in r²SCAN and then HSE06 (85 atoms): 1,809 s on 16 vCPUs (Intel Xeon)."]}